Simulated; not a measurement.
{"formula": "InN", "space_group": "F-43m", "property": "quasiparticle band gap", "method": {"name": "G₀W₀ from HSE06, without phonons or spin–orbit coupling", "program": "dft", "known_error": "In our tests on six crystals whose gaps in r²SCAN are too narrow to start from, G₀W₀ from HSE06 without spin–orbit coupling was 0.1 to 0.5 eV wider than the measured gap."}, "notes": ["Those differ slightly, which adds to the error of any difference between the runs, and can by itself fail a check.", "Spin–orbit coupling on In can narrow the gap by tenths of an eV or more where its p or d states form a band edge, above all a degenerate one.", "The DFT code gives the quasiparticle levels, and our own scripts extrapolate them in plane waves and k-points and interpolate them onto a denser mesh of k-points."], "caution": "The crystal's structure or ground state is in some doubt; see the notes after the results.", "structure": {"cell": {"a": 4.999}, "sites": [["In", "4a", 0, 0, 0], ["N", "4c", 0.25, 0.25, 0.25]], "relaxed_in": "r²SCAN", "starting_structure": "a calculated one from the Open Quantum Materials Database"}, "values": {"band_gap_eV": 0.61, "gap_type": "direct", "valence_top_at": "Γ", "conduction_bottom_at": "Γ", "least_direct_gap_eV": 0.61, "numerical_error_eV": 0.07, "quasiparticle_weight_at_valence_top": 0.71, "quasiparticle_weight_at_conduction_bottom": 0.76, "gap_between_the_same_states_in_HSE06_eV": 0.47, "gap_between_the_same_states_with_bare_exchange_eV": 5.7, "band_gap_with_spin_orbit_eV": null}, "measured": ["Measured: band gap 0.61 eV (zincblende, direct)."], "ground_state": {"method": "r²SCAN", "program": "dft", "energy_above_hull_meV_per_atom": 13, "band_gap_eV": 0.0, "magnetic_order": "none"}, "notes_on_the_results": {"notes": ["On 729 k-points, with the screening and the empty bands cut off at 100 eV, G₀W₀'s gap is an unconverged 0.28 eV. Extrapolating the mesh, from 343 and 729 points, changes that by +0.05 eV. Extrapolating the basis, by runs with harder PAW files and cutoffs of up to 600 eV on a coarser mesh, changes it by +0.28 eV. The numerical error is about ±0.07 eV, mostly from the basis.", "The gap with spin–orbit coupling isn't given. The coupling's effect is taken from r²SCAN's band edges, and without a hybrid the crystal has hardly any gap.", "The remaining notes are on the crystal's structure and ground state.", "The crystal lies 13 meV per atom above another structure of this formula, a measured one (COD 1010169) in space group P6_3mc.", "The ground state's bands, in r²SCAN, touch or overlap only slightly, and that functional can close a real gap."]}, "run_times": {"this_property": ["G₀W₀@HSE06 quasiparticle energies with their ground state, 3 runs (2 atoms, 80 bands, 100 eV screening cutoff): from 10 s (5×5×5 k-mesh) to 37 s (9×9×9 k-mesh) on 4 vCPUs (AMD EPYC), summing to 68 s.", "G₀W₀@HSE06 quasiparticle energies with their ground state, 3 runs (2 atoms, 16 k-points): from 6 s (310 bands, 260 eV screening cutoff) to 12 s (1,055 bands, 600 eV screening cutoff) on 16 vCPUs (AMD EPYC), summing to 30 s.", "G₀W₀@HSE06 quasiparticle energies with their ground state (2 atoms, 16 k-points, 80 bands, 100 eV screening cutoff): 8 s on 4 vCPUs (AMD EPYC).", "r²SCAN single point with band energies (2 atoms, 11×11×11 k-mesh, bands at 54 k-points): 6 s on 4 vCPUs (AMD EPYC).", "Together these used 13 vCPU-minutes."]}}